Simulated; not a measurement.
{"formula": "C32H26O2", "space_group": "P-1", "property": "electric field gradients and quadrupole couplings", "method": {"name": "r²SCAN+rVV10", "program": "dft", "known_error": "In our tests on 74 crystals, 83 quadrupole couplings of various elements lay typically 10% from the measured ones, and within 25% four times in five, though small ones can be far off."}, "notes": ["The gradients are for atoms at rest. Vzz is the tensor's principal value of largest size. A coupling is the size of eQVzz/h, for the isotope's tabulated quadrupole moment Q (Stone, IAEA, INDC(NDS)-0833, 2021). A site's number counts its element's sites in the structure's order.", "Our tests had no ²H. Where water or a CH₃, NH₃ or NH₄ group turns, a measured coupling is an average, and can be far smaller."], "caution": "The crystal's structure or ground state is in some doubt; see the notes after the results.", "structure": {"cell": {"a": 6.8, "b": 8.611, "c": 10.306, "alpha": 99.64, "beta": 97.93, "gamma": 107.76}, "sites": [["C", "2i", 0.0044, 0.1642, 0.0514], ["C", "2i", 0.0219, 0.3336, 0.1002], ["C", "2i", 0.0777, 0.2481, 0.6036], ["C", "2i", 0.1311, 0.7031, 0.5792], ["C", "2i", 0.1205, 0.2547, 0.7417], ["C", "2i", 0.1695, 0.9443, 0.0486], ["C", "2i", 0.1758, 0.1095, 0.0991], ["C", "2i", 0.1969, 0.4439, 0.1887], ["C", "2i", 0.208, 0.2017, 0.5227], ["C", "2i", 0.2864, 0.2108, 0.7971], ["C", "2i", 0.3378, 0.8831, 0.0975], ["C", "2i", 0.3571, 0.2301, 0.1882], ["C", "2i", 0.3683, 0.3921, 0.2318], ["C", "2i", 0.3751, 0.1584, 0.5806], ["C", "2i", 0.4135, 0.8959, 0.2282], ["C", "2i", 0.4167, 0.1591, 0.7177], ["H", "2i", -0.0049, 0.614, 0.6027], ["H", "2i", 0.0195, 0.2923, 0.8036], ["H", "2i", 0.1048, 0.623, 0.9361], ["H", "2i", 0.1688, 0.8259, 0.6459], ["H", "2i", 0.2071, 0.5721, 0.2247], ["H", "2i", 0.1801, 0.1976, 0.4161], ["H", "2i", 0.2652, 0.6593, 0.5923], ["H", "2i", 0.314, 0.2151, 0.9038], ["H", "2i", 0.3398, 0.95, 0.3025], ["H", "2i", 0.3986, 0.8177, 0.0215], ["H", "2i", 0.4904, 0.1917, 0.2186], ["H", "2i", 0.4775, 0.1236, 0.518], ["H", "2i", 0.5094, 0.4824, 0.2979], ["O", "2i", 0.0935, 0.7123, 0.4418]], "relaxed_in": "r²SCAN+rVV10", "starting_structure": "a measured one from the Crystallography Open Database"}, "values": {"sites": {"C1": {"Vzz_1e21_V_per_m2": 2.56, "asymmetry": 0.13}, "C2": {"Vzz_1e21_V_per_m2": 2.78, "asymmetry": 0.35}, "C3": {"Vzz_1e21_V_per_m2": -3.58, "asymmetry": 0.1}, "C4": {"Vzz_1e21_V_per_m2": 4.49, "asymmetry": 0.04}, "C5": {"Vzz_1e21_V_per_m2": 2.31, "asymmetry": 0.33}, "C6": {"Vzz_1e21_V_per_m2": 2.32, "asymmetry": 0.27}, "C7": {"Vzz_1e21_V_per_m2": 2.61, "asymmetry": 0.12}, "C8": {"Vzz_1e21_V_per_m2": 3.24, "asymmetry": 0.15}, "C9": {"Vzz_1e21_V_per_m2": 2.05, "asymmetry": 0.23}, "C10": {"Vzz_1e21_V_per_m2": 3.05, "asymmetry": 0.06}, "C11": {"Vzz_1e21_V_per_m2": 2.08, "asymmetry": 0.58}, "C12": {"Vzz_1e21_V_per_m2": 2.87, "asymmetry": 0.34}, "C13": {"Vzz_1e21_V_per_m2": 3.09, "asymmetry": 0.18}, "C14": {"Vzz_1e21_V_per_m2": 2.86, "asymmetry": 0.15}, "C15": {"Vzz_1e21_V_per_m2": 2.73, "asymmetry": 0.41}, "C16": {"Vzz_1e21_V_per_m2": 2.21, "asymmetry": 0.34}, "H1": {"Vzz_1e21_V_per_m2": 2.67, "asymmetry": 0.08, "isotope": "2H", "quadrupole_coupling_size_MHz": 0.185, "highest_NQR_line_MHz": 0.142}, "H2": {"Vzz_1e21_V_per_m2": 2.9, "asymmetry": 0.07, "isotope": "2H", "quadrupole_coupling_size_MHz": 0.201, "highest_NQR_line_MHz": 0.154}, "H3": {"Vzz_1e21_V_per_m2": 2.86, "asymmetry": 0.07, "isotope": "2H", "quadrupole_coupling_size_MHz": 0.198, "highest_NQR_line_MHz": 0.152}, "H4": {"Vzz_1e21_V_per_m2": 2.65, "asymmetry": 0.08, "isotope": "2H", "quadrupole_coupling_size_MHz": 0.183, "highest_NQR_line_MHz": 0.141}, "H5": {"Vzz_1e21_V_per_m2": 2.88, "asymmetry": 0.07, "isotope": "2H", "quadrupole_coupling_size_MHz": 0.199, "highest_NQR_line_MHz": 0.153}, "H6": {"Vzz_1e21_V_per_m2": 2.89, "asymmetry": 0.09, "isotope": "2H", "quadrupole_coupling_size_MHz": 0.2, "highest_NQR_line_MHz": 0.154}, "H7": {"Vzz_1e21_V_per_m2": 2.78, "asymmetry": 0.09, "isotope": "2H", "quadrupole_coupling_size_MHz": 0.192, "highest_NQR_line_MHz": 0.148}, "H8": {"Vzz_1e21_V_per_m2": 2.89, "asymmetry": 0.07, "isotope": "2H", "quadrupole_coupling_size_MHz": 0.199, "highest_NQR_line_MHz": 0.153}, "H9": {"Vzz_1e21_V_per_m2": 2.8, "asymmetry": 0.07, "isotope": "2H", "quadrupole_coupling_size_MHz": 0.193, "highest_NQR_line_MHz": 0.148}, "H10": {"Vzz_1e21_V_per_m2": 2.83, "asymmetry": 0.07, "isotope": "2H", "quadrupole_coupling_size_MHz": 0.195, "highest_NQR_line_MHz": 0.15}, "H11": {"Vzz_1e21_V_per_m2": 2.9, "asymmetry": 0.06, "isotope": "2H", "quadrupole_coupling_size_MHz": 0.2, "highest_NQR_line_MHz": 0.153}, "H12": {"Vzz_1e21_V_per_m2": 2.88, "asymmetry": 0.07, "isotope": "2H", "quadrupole_coupling_size_MHz": 0.199, "highest_NQR_line_MHz": 0.152}, "H13": {"Vzz_1e21_V_per_m2": 2.86, "asymmetry": 0.07, "isotope": "2H", "quadrupole_coupling_size_MHz": 0.198, "highest_NQR_line_MHz": 0.151}, "O": {"Vzz_1e21_V_per_m2": 17.2, "asymmetry": 0.68, "Vzz_axis": "at 31° to its shortest bond (to C)", "isotope": "17O", "quadrupole_coupling_size_MHz": 10.6, "highest_NQR_line_MHz": 2.96}}}, "ground_state": {"method": "r²SCAN+rVV10", "program": "dft", "energy_above_hull_meV_per_atom": 188, "magnetic_order": "none"}, "notes_on_the_results": {"notes": ["By Löwdin's projections, O's p orbital along the axis of Vzz holds 1.25 electrons, and the two across it 1.73 each on average. These counts move charge from anions to cations, so they compare only between sites with like neighbours, and to about 0.03 electron. In our tests such counts followed large changes of a gradient, but not always those of about 10%.", "The remaining notes are on the crystal's structure and ground state.", "Its volume ends 7% smaller than in the measured structure from which it began. The calculation leaves out thermal and zero-point expansion.", "In our tests on crystals of molecules, so narrow a gap in r²SCAN+rVV10 was typically 25 to 40% narrower than HSE06's, which may itself be too narrow."]}, "run_times": {"this_property": ["r²SCAN+rVV10 single point with electric field gradients (60 atoms, 72 k-points): 23 s on 16 vCPUs (AMD EPYC).", "r²SCAN+rVV10 single point (60 atoms, 72 k-points): 42 s on 16 vCPUs (AMD EPYC).", "Together these used 17 vCPU-minutes."]}}